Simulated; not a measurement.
{"material": "Au(111) on LiYF₄(112) (scheelite structure)", "family": "metal films on oxides and halides", "design": {"metal": "Au(111)", "substrate": "LiYF4(112)"}, "interface": "Au(111) on LiYF₄(112) (scheelite structure)", "metal_structure": "fcc", "model": "A clean film on a clean face, at 0 K. It is strained to a common cell with at least six of its atoms to a layer, and never to a smaller one or a multiple of that, even where the two lattices match, so it usually meets the face at many different sites. The work of adhesion is the work to part them, or twice the metal's surface energy if that is less. The contact angle follows from it by the Young–Dupré equation.", "method": "r²SCAN+rVV10 with PAW at 450 eV, in the DFT code. The learned potential PET-MAD searched for the face's reconstruction and the film's placing, and DFT relaxed the lowest that it found, with the ceramic's lower half held and the film's outer layers rigid. There is no dipole correction. Each material's crystal and surface energy, and an insulator's band edges, were calculated once beforehand, and aren't among this design's timed runs.", "check_against_measurements": {"summary": "The work of adhesion was compared with published wetting, mostly read at second hand (Harding 1970, Ogino 1973, Li 1992, Gladkikh 2015, and others). Nearly all is of liquid drops, whose works were divided by 0.78, the median ratio of the liquids' measured tensions to the calculated surface energies. On 46 pairs, changes were 0.73 J/m² off, against 0.84 for predicting none, but changes of substrate alone were no better than predicting none, and Fe, Co and Ni on silica came out about 1 J/m² too low. So the least change is supported only for a change of metal. A single contact angle, fitted to all pairs, does better, at 0.60. Pairs that reacted in the laboratory were left out, though some are allowed here, such as Ti on MgO. The angle was not scored, and the height and the barrier are unchecked. Three pairs that were found later, on Y₂O₃ and BaTiO₃, were missed by 0.4 to 0.6 J/m², and leave those figures nearly as they are. Only 16 of the listed crystals were compared, so the rest are unchecked, as are films of Sb, Bi and compounds.", "properties": {"work of adhesion": {"bar": "missed, with an error in a change of 0.73 J/m² where at most 0.45 was allowed, and 73% of signs right where 80% were needed", "least_change_taken_as_resolved": "0.8 J/m²"}}, "failed": {"a work of adhesion's change between two substrates": "an error in a change of 0.68 J/m², against a bar of 0.45 and 0.60 for predicting no change"}}, "known_limit": "The work to part is the strained film's, while the metal's surface energy is the unstrained one. The contact angle, the cap on the work of adhesion and any interface energy therefore mix the two, and may be biased where the strain changes the film's area by over 5%, as it does in this cell. The size of that bias wasn't calculated.", "work_of_adhesion_J_per_m2": 0.39, "work_to_part_J_per_m2": 0.39, "work_to_part_before_sides_relax_J_per_m2": 0.4, "work_to_part_by_PET_MAD_J_per_m2": 0.1, "given_back_as_sides_relax_J_per_m2": {"film": 0.01, "ceramic": 0.01}, "contact_angle_degrees": 133, "metal_surface_energy_J_per_m2": 1.22, "ceramic_surface_energy_mean_of_both_faces_J_per_m2": 0.75, "first_layer_above_highest_ceramic_atom_angstrom": 2.52, "first_layer_to_nearest_ceramic_atom": {"Au–F": {"least_angstrom": 2.68, "mean_angstrom": 3.21, "film_atoms": 14, "film_atoms_near_the_least": 4, "near_means_within_angstrom": 0.35}, "Au–Li": {"least_angstrom": 3.61, "mean_angstrom": 4.19, "film_atoms": 14, "film_atoms_near_the_least": 6, "near_means_within_angstrom": 0.35}, "Au–Y": {"least_angstrom": 3.69, "mean_angstrom": 4.27, "film_atoms": 14, "film_atoms_near_the_least": 5, "near_means_within_angstrom": 0.35}}, "in_the_top_angstrom_of_a_cell_of_the_bare_face": "4 F", "area_angstrom2": 93.8, "film_principal_strains": [-0.0272, -0.0534], "angle_as_laid_between_film_shortest_in_plane_bond_and_face_shortest_repeat_degrees": 10.6, "k_mesh": [4, 2, 1], "electron_barrier_with_HSE06_edges_eV": 5.0, "ceramic_HSE06_gap_on_its_mesh_eV": 10.41, "barrier_range_over_the_middle_atoms_eV": 0.47, "barrier_definition": "The bulk's HSE06 conduction edge, lined up on the electrostatic potential at the slab's middle atoms, less the slab's r²SCAN+rVV10 Fermi level. The range is the span of those atoms' line-ups. That span is between single sites of a thin, relaxed slab, and isn't the mean's error. In 173 test designs the innermost atoms alone moved the mean by at most about 0.25 eV.", "bulk_HSE06_and_r2SCAN_edges_seconds_on_16_CPUs": 134, "crystals": ["LiYF₄ is indexed in I41/a, with a = 5.135 Å, c = 10.692 Å, as DFT relaxed it. It started from the Crystallography Open Database's entry 2001129, which PET-MAD relaxed first."], "structure_relaxed_by_PET_MAD": {"cell_angstrom": [[-7.261, 0.0, 0.0], [0.0, -12.925, 0.0], [0.0, 0.0, 29.614]], "elements": ["F", "F", "F", "F", "F", "F", "F", "F", "Li", "Li", "Li", "Li", "Y", "Y", "Y", "Y", "F", "F", "F", "F", "F", "F", "F", "F", "F", "F", "F", "F", "F", "F", "F", "F", "Li", "Li", "Li", "Li", "Y", "Y", "Y", "Y", "F", "F", "F", "F", "F", "F", "F", "F", "F", "F", "F", "F", "F", "F", "F", "F", "Li", "Li", "Li", "Li", "Y", "Y", "Y", "Y", "F", "F", "F", "F", "F", "F", "F", "F", "Au", "Au", "Au", "Au", "Au", "Au", "Au", "Au", "Au", "Au", "Au", "Au", "Au", "Au", "Au", "Au", "Au", "Au", "Au", "Au", "Au", "Au", "Au", "Au", "Au", "Au", "Au", "Au", "Au", "Au", "Au", "Au", "Au", "Au", "Au", "Au", "Au", "Au", "Au", "Au", "Au", "Au", "Au", "Au", "Au", "Au", "Au", "Au", "Au", "Au", "Au", "Au", "Au", "Au", "Au", "Au"], "positions_angstrom": [[-1.198, -5.653, 5.5], [-1.198, -12.116, 5.5], [-5.635, -5.433, 5.938], [-5.635, -11.895, 5.938], [-3.721, -1.295, 5.834], [-3.721, -7.757, 5.834], [-7.106, -1.952, 6.214], [-7.106, -8.415, 6.214], [-5.363, -0.77, 6.499], [-5.363, -7.232, 6.499], [-3.734, -4.193, 6.659], [-3.734, -10.655, 6.659], [-1.832, -0.933, 6.69], [-1.832, -7.395, 6.69], [-7.234, -4.217, 6.705], [-7.234, -10.68, 6.705], [-2.033, -3.234, 6.669], [-2.033, -9.696, 6.669], [-5.236, -3.502, 7.533], [-5.236, -9.964, 7.533], [-3.098, -5.683, 7.56], [-3.098, -12.146, 7.56], [-0.351, -6.054, 7.892], [-0.351, -12.516, 7.892], [-5.026, -1.01, 8.483], [-5.026, -7.472, 8.483], [-2.23, -1.293, 8.842], [-2.23, -7.755, 8.842], [-0.229, -3.393, 8.804], [-0.229, -9.855, 8.804], [-3.422, -3.844, 9.544], [-3.422, -10.306, 9.544], [-1.815, -2.888, 9.684], [-1.815, -9.35, 9.684], [0.0, -6.119, 9.683], [0.0, -12.582, 9.683], [-5.446, -2.888, 9.684], [-5.446, -9.35, 9.684], [-3.631, -6.119, 9.683], [-3.631, -12.582, 9.683], [-5.655, -5.155, 9.806], [-5.656, -11.618, 9.801], [-1.591, -5.635, 10.591], [-1.591, -12.098, 10.589], [-6.846, -1.255, 10.537], [-6.84, -7.715, 10.544], [-4.048, -1.536, 10.894], [-4.045, -7.998, 10.894], [-1.468, -2.991, 11.508], [-1.456, -9.454, 11.503], [-5.963, -3.327, 11.826], [-5.961, -9.79, 11.827], [-3.857, -5.496, 11.854], [-3.86, -11.963, 11.85], [-7.052, -5.798, 12.729], [-7.054, -12.26, 12.731], [-5.369, -4.843, 12.735], [-5.361, -11.294, 12.746], [-3.688, -1.781, 12.843], [-3.68, -8.23, 12.838], [-1.86, -4.837, 12.702], [-1.865, -11.295, 12.693], [-7.24, -1.626, 12.682], [-7.231, -8.091, 12.692], [-1.998, -0.649, 13.122], [-1.994, -7.117, 13.116], [-5.333, -1.258, 13.566], [-5.322, -7.712, 13.564], [-3.435, -3.581, 13.506], [-3.443, -10.037, 13.481], [-0.588, -3.386, 13.881], [-0.597, -9.85, 13.883], [-7.058, -7.522, 16.549], [-11.722, -6.605, 16.542], [-9.128, -5.68, 16.508], [-7.566, -10.298, 16.623], [-4.976, -9.372, 16.555], [-9.646, -8.448, 16.564], [-8.087, -13.067, 16.547], [-5.493, -12.138, 16.555], [-10.158, -11.223, 16.516], [-8.611, -15.836, 16.614], [-6.012, -14.91, 16.578], [-10.679, -13.989, 16.56], [-6.533, -17.686, 16.559], [-11.203, -16.763, 16.544], [-8.624, -7.186, 19.17], [-6.029, -6.265, 19.173], [-10.697, -5.343, 19.159], [-9.144, -9.956, 19.168], [-6.547, -9.031, 19.173], [-11.216, -8.109, 19.163], [-9.662, -12.724, 19.169], [-7.067, -11.805, 19.179], [-11.734, -10.879, 19.167], [-10.18, -15.497, 19.168], [-7.585, -14.571, 19.18], [-4.991, -13.648, 19.172], [-8.104, -17.348, 19.172], [-5.509, -16.42, 19.169], [-10.185, -6.857, 21.747], [-7.591, -5.934, 21.747], [-4.998, -5.01, 21.747], [-10.703, -9.626, 21.747], [-8.11, -8.703, 21.747], [-5.517, -7.78, 21.747], [-11.222, -12.396, 21.747], [-8.629, -11.473, 21.747], [-6.035, -10.55, 21.747], [-11.741, -15.166, 21.747], [-9.147, -14.242, 21.747], [-6.554, -13.319, 21.747], [-9.666, -17.012, 21.747], [-7.073, -16.089, 21.747], [-7.073, -7.472, 24.114], [-11.741, -6.549, 24.114], [-9.147, -5.626, 24.114], [-7.591, -10.242, 24.114], [-4.998, -9.319, 24.114], [-9.666, -8.395, 24.114], [-8.11, -13.011, 24.114], [-5.517, -12.088, 24.114], [-10.185, -11.165, 24.114], [-8.629, -15.781, 24.114], [-6.035, -14.858, 24.114], [-10.703, -13.935, 24.114], [-6.554, -17.627, 24.114], [-11.222, -16.704, 24.114]]}, "structure_relaxed_by_DFT": {"cell_angstrom": [[-7.261, 0.0, 0.0], [0.0, -12.925, 0.0], [0.0, 0.0, 29.614]], "elements": ["F", "F", "F", "F", "F", "F", "F", "F", "Li", "Li", "Li", "Li", "Y", "Y", "Y", "Y", "F", "F", "F", "F", "F", "F", "F", "F", "F", "F", "F", "F", "F", "F", "F", "F", "Li", "Li", "Li", "Li", "Y", "Y", "Y", "Y", "F", "F", "F", "F", "F", "F", "F", "F", "F", "F", "F", "F", "F", "F", "F", "F", "Li", "Li", "Li", "Li", "Y", "Y", "Y", "Y", "F", "F", "F", "F", "F", "F", "F", "F", "Au", "Au", "Au", "Au", "Au", "Au", "Au", "Au", "Au", "Au", "Au", "Au", "Au", "Au", "Au", "Au", "Au", "Au", "Au", "Au", "Au", "Au", "Au", "Au", "Au", "Au", "Au", "Au", "Au", "Au", "Au", "Au", "Au", "Au", "Au", "Au", "Au", "Au", "Au", "Au", "Au", "Au", "Au", "Au", "Au", "Au", "Au", "Au", "Au", "Au", "Au", "Au", "Au", "Au", "Au", "Au"], "positions_angstrom": [[-1.198, -5.653, 5.5], [-1.198, -12.116, 5.5], [-5.635, -5.433, 5.938], [-5.635, -11.895, 5.938], [-3.721, -1.295, 5.834], [-3.721, -7.757, 5.834], [-7.106, -1.952, 6.214], [-7.106, -8.415, 6.214], [-5.363, -0.77, 6.499], [-5.363, -7.232, 6.499], [-3.734, -4.193, 6.659], [-3.734, -10.655, 6.659], [-1.832, -0.933, 6.69], [-1.832, -7.395, 6.69], [-7.234, -4.217, 6.705], [-7.234, -10.68, 6.705], [-2.033, -3.234, 6.669], [-2.033, -9.696, 6.669], [-5.236, -3.502, 7.533], [-5.236, -9.964, 7.533], [-3.098, -5.683, 7.56], [-3.098, -12.146, 7.56], [-0.351, -6.054, 7.892], [-0.351, -12.516, 7.892], [-5.026, -1.01, 8.483], [-5.026, -7.472, 8.483], [-2.23, -1.293, 8.842], [-2.23, -7.755, 8.842], [-0.229, -3.393, 8.804], [-0.229, -9.855, 8.804], [-3.422, -3.844, 9.544], [-3.422, -10.306, 9.544], [-1.815, -2.888, 9.684], [-1.815, -9.35, 9.684], [0.0, -6.119, 9.683], [0.0, -12.582, 9.683], [-5.446, -2.888, 9.684], [-5.446, -9.35, 9.684], [-3.631, -6.119, 9.683], [-3.631, -12.582, 9.683], [-5.654, -5.156, 9.796], [-5.654, -11.618, 9.796], [-1.597, -5.639, 10.587], [-1.596, -12.101, 10.584], [-6.854, -1.256, 10.526], [-6.852, -7.716, 10.524], [-4.053, -1.531, 10.883], [-4.051, -7.993, 10.88], [-1.466, -2.996, 11.49], [-1.459, -9.458, 11.484], [-5.971, -3.328, 11.809], [-5.968, -9.789, 11.808], [-3.865, -5.489, 11.844], [-3.865, -11.956, 11.844], [-7.063, -5.79, 12.713], [-7.059, -12.253, 12.71], [-5.372, -4.821, 12.739], [-5.367, -11.279, 12.741], [-3.699, -1.769, 12.835], [-3.695, -8.23, 12.832], [-1.868, -4.83, 12.7], [-1.867, -11.291, 12.692], [-7.249, -1.616, 12.671], [-7.247, -8.077, 12.668], [-2.001, -0.643, 13.093], [-2.001, -7.11, 13.085], [-5.343, -1.268, 13.525], [-5.337, -7.718, 13.51], [-3.437, -3.549, 13.459], [-3.431, -10.008, 13.443], [-0.586, -3.377, 13.846], [-0.58, -9.846, 13.84], [-7.003, -7.494, 16.392], [-11.667, -6.577, 16.292], [-9.079, -5.658, 16.298], [-7.515, -10.279, 16.463], [-4.92, -9.348, 16.392], [-9.596, -8.42, 16.386], [-8.036, -13.04, 16.305], [-5.443, -12.119, 16.33], [-10.113, -11.204, 16.351], [-8.563, -15.806, 16.455], [-5.961, -14.884, 16.404], [-10.63, -13.958, 16.355], [-6.48, -17.666, 16.376], [-11.153, -16.738, 16.341], [-8.572, -7.181, 18.95], [-5.971, -6.261, 18.944], [-10.644, -5.34, 18.923], [-9.094, -9.954, 18.94], [-6.495, -9.028, 18.945], [-11.164, -8.101, 18.929], [-9.605, -12.724, 18.944], [-7.012, -11.807, 18.945], [-11.682, -10.88, 18.935], [-10.13, -15.494, 18.935], [-7.532, -14.567, 18.947], [-4.936, -13.645, 18.94], [-8.052, -17.347, 18.941], [-5.457, -16.419, 18.928], [-10.226, -6.858, 21.432], [-7.633, -5.935, 21.432], [-5.04, -5.012, 21.432], [-10.745, -9.628, 21.432], [-8.152, -8.705, 21.432], [-5.558, -7.782, 21.432], [-11.264, -12.398, 21.432], [-8.67, -11.474, 21.432], [-6.077, -10.551, 21.432], [-11.782, -15.167, 21.432], [-9.189, -14.244, 21.432], [-6.596, -13.321, 21.432], [-9.708, -17.014, 21.432], [-7.114, -16.09, 21.432], [-7.114, -7.474, 23.799], [-11.782, -6.551, 23.799], [-9.189, -5.628, 23.799], [-7.633, -10.244, 23.799], [-5.04, -9.32, 23.799], [-9.708, -8.397, 23.799], [-8.152, -13.013, 23.799], [-5.558, -12.09, 23.799], [-10.226, -11.167, 23.799], [-8.67, -15.783, 23.799], [-6.077, -14.859, 23.799], [-10.745, -13.936, 23.799], [-6.596, -17.629, 23.799], [-11.264, -16.706, 23.799]]}, "run_times": ["search of a film's placings with PET-MAD (128 atoms): 59 s on 16 vCPUs (AMD EPYC).", "r²SCAN+rVV10 relaxation of a slab, 5 runs (56 to 128 atoms): 31 to 550 s each on 16 vCPUs (AMD EPYC, Intel Xeon).", "r²SCAN+rVV10 levels of a slab (128 atoms): 107 s on 16 vCPUs (Intel Xeon)."]}